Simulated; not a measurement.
{"step": "Co(cyclo[CCHCHCHCH])(CO)2* → Co(CO)2* + cyclo[CCHCHCHCH]*", "face": "CoSi(100)", "about": "Part of a network of reactions for the thermal atomic layer deposition of CoSi on itself. The slab was cut from the crystal at rev-vdW-DF2's lattice (a = 4.419 Å), and is 7.5 Å thick, with its lowest 50% of atoms held and Co and Si outermost. In rev-vdW-DF2 it had the lowest surface energy, by only 1 to 3%, of 29 endings of 6 low-index faces that aren't polar, each in its smallest cell, at chemical potentials midway between those of the film's equilibria with its two neighbouring solids. In rev-vdW-DF2's tests of this slab with Cl, CO and an adatom, a finer k-mesh than the energies' moved an energy of adsorption by up to 0.008 eV (0.5%), a wider cell (where the site was the same) by 0.005 eV (0.3%), and more held layers by 0.01 eV (0.7%), where the percentages are of those energies' mean size. The clean slab has no moment in rev-vdW-DF2, but r²SCAN+rVV10 has a magnetic state that is 20 meV an atom lower, which isn't used.", "method": "Plane-wave PAW DFT in our DFT code. rev-vdW-DF2 made the structures and vibrations, from starts that learned potentials proposed, and r²SCAN+rVV10, optB88-vdW and RPBE are single points on those structures. optB88-vdW is close kin to rev-vdW-DF2, so their agreement shows little, and RPBE has no dispersion, so it binds large fragments too weakly. A star marks what is adsorbed. Each fragment is alone in its cell on a clean face, where a film that grows is crowded and rough. Energies are electronic, with no zero-point energy unless they say so. The slab is Co64Si64, with its lowest 64 atoms held, in a cell of 1.56 nm² by 25 Å, with a dipole correction. Its k-mesh is 2×2 shifted for structures and 2×2 shifted for energies, which are extrapolated from a Gaussian smearing of 0.2 eV. Each energy had a search for lower electronic states. rev-vdW-DF2's also tested for a magnet, and the other methods have spin only where it found one. Wavenumbers are with the slab held still, so by the reduced mass the stretch of a bond to one of its atoms is too low, by up to about half where that atom is much the lighter. Reactants and products are each at their lowest found, and apart, from runs that aren't among those timed here. Atoms count as bonded within 1.22 times the sum of their covalent radii plus 0.1 Å, and hollows of different stacking aren't told apart.", "search": "The learned potential PET-MAD began 32 scans, and refined the lowest, which it also tried at 24 other places. Another learned potential climbed from 32 copies of the lowest tops. A second search began from a low pose of Co(cyclo[CCHCHCHCH])(CO)2* that DFT had relaxed. DFT tried 6 of the lowest paths, and a lower one may exist. Moves between sites and conformers are taken to be faster than the step. One calculator jumped between all these structures, which is the likely cause of any warning on its trajectory's energy.", "known_errors": ["Against 15 barriers of small molecules on Ru, Rh, Ir and NiAl, derived from measurements (three are those of functionals that match molecular beams, one of them RPBE), the mean absolute error was 0.41 eV (46% of the mean size) in rev-vdW-DF2, 0.50 (55%) in r²SCAN+rVV10, 0.35 (39%) in optB88-vdW and 0.16 (18%) in RPBE. On average rev-vdW-DF2 put the 7 from the gas 0.56 eV (77%) too low, the 5 splittings on the surface 0.29 eV (31%) too low and the 3 recombinations 0.28 eV (22%) too high. In rev-vdW-DF2, 29 differences between them of over 0.2 eV (0.87 on average) were 58% off, and 86% had the right sign. So rev-vdW-DF2 missed our pass mark (0.2 eV and 25%, with differences under 50% off and 85% right in sign). RPBE met it. Trends between faces are barely tested. No measured case had a halogen, a precursor or a large ligand, or was on Mo or a silicide.", "In all 26 whole reactions that were checked against tabulated enthalpies (of metal halides, carbonyls and RuO₄), all four methods put the way from the gaseous precursor to the film too far uphill, by a mean 1.6 to 1.9 eV a molecule (47% to 57% of the mean size). Their spread doesn't show this error, and how it's shared among the steps is unknown.", "A random 162 steps were searched again on PET-MAD alone, about three times as hard and from another seed. In rev-vdW-DF2 its top was over 0.1 eV lower (about 14% of a typical barrier) in 24, and that much higher in 11. Only 10 of the lower ones were converged saddles that lead to the products, and those were at most 0.5 eV lower.", "As a test of the program alone, VASP made r²SCAN+rVV10 single points on the same structures for 1099 steps of smaller fragments without spin. Its barriers differed from our DFT code's by a mean 0.004 eV (0.6% of their mean size), and by at most 0.03."], "outcome": "On the lowest proposed path DFT couldn't converge this step's saddle, so the barrier is only an estimate, which may be too high or too low. The top is no stationary point: DFT relaxed it with its reacting coordinates held where PET-MAD's path was highest, and with springs on any other bond within the adsorbate that was about to part. ", "reaction_energy_eV": {"rev-vdW-DF2": 0.09, "r²SCAN+rVV10": 0.19, "optB88-vdW": 0.13, "RPBE": 0.2, "range": "0.11 eV, 72% of their mean size (0.10 eV without RPBE)", "signs": "agree"}, "in_rev-vdW-DF2": {"apart": {"Co(cyclo[CCHCHCHCH])(CO)2*": "Co to 1 Co and 1 Si; C to 1 Co and 1 Si; C to 1 Co", "Co(CO)2*": "Co to 2 Co and 2 Si; C to 1 Co", "cyclo[CCHCHCHCH]*": "C to 1 Co and 1 Si; C to 1 Co (×4)"}, "at_the_top": {"bonds_to_the_slab_Å": {"Co1–Si(s)": [2.21, 2.31], "Co1–Co(s)": [2.51, 2.62, 2.67], "C2–Co(s)": [1.96], "C2–Si(s)": [1.96], "C11–Co(s)": [1.9]}, "own_bonds_Å": {"C2–C3": 1.45, "C3–C5": 1.39, "C5–C7": 1.43, "C2–C9": 1.47, "C7–C9": 1.39, "Co1–C11": 1.94, "C11–O12": 1.17, "Co1–C13": 1.75, "C13–O14": 1.16}, "bader_charge_e": -1.24, "bader_charges_e": {"Co1": 0.14, "C2": -0.72, "C3": -0.05, "C5": -0.03, "C7": -0.03, "C9": -0.09, "C11": 0.74, "O12": -1.08, "C13": 0.87, "O14": -1.11}, "work_function_eV": {"clean": 4.79, "with_it": 5.14}, "d_band_centre_of_the_bonded_atoms_when_clean_eV": -1.12, "largest_move_of_a_slab_atom_Å": 0.2, "wavenumbers_cm-1": "18 50 62 63 74 113 123 142 199 211 218 230 253 270 365 390 394 463 526 559 571 685 709 795 821 842 888 983 1027 1051 1107 1124 1258 1310 1387 1449 1832 1954 3078 3110 3123 3133", "structure_Å": "Co1 0.00 0.00 1.22; C2 3.17 -0.63 1.68; C3 3.69 0.36 2.59; H4 4.33 1.19 2.31; C5 3.21 0.09 3.87; H6 3.43 0.66 4.77; C7 2.34 -1.04 3.81; H8 1.80 -1.48 4.64; C9 2.30 -1.49 2.49; H10 1.77 -2.38 2.13; C11 -1.64 -0.76 1.93; O12 -2.09 -0.99 2.99; C13 0.21 1.27 2.40; O14 0.34 2.08 3.22; Co(s) 0.52 -1.52 -0.86; Si(s) -0.62 0.71 -0.78; Si(s) 2.08 0.08 0.20; Co(s) -2.03 -0.94 0.08; Co(s) 0.97 2.18 0.02; Co(s) 4.21 -1.03 0.07"}}, "notes": ["Whatever has over nine atoms other than H is in a wider cell than the rest. Each energy is taken against its own cell's clean slab."], "doubts": ["Some of these results are doubtful; see the notes after them."], "notes_on_the_results": {"doubts": ["Co(cyclo[CCHCHCHCH])(CO)2* has a moment, but r²SCAN+rVV10 would make the whole slab a magnet. So that method ran without spin, and its energy includes rev-vdW-DF2's change with spin, of -0.00 eV."]}, "run_times": ["a search for a fragment's poses with the learned potential PET-MAD (142 atoms): 1,944 s on 16 vCPUs (AMD EPYC).", "a search for a step's saddles with the learned potential PET-MAD, 2 runs (142 atoms): 3,840 to 5,508 s each on 16 vCPUs (AMD EPYC, Intel Xeon).", "rev-vdW-DF2 search for a saddle and its ends in our DFT code, with the learned potential PET-MAD choosing the steps, 3 runs (142 atoms): 3,284 to 8,370 s each on 16 vCPUs (AMD EPYC, Intel Xeon).", "rev-vdW-DF2 relaxation of a slab in our DFT code (128 atoms): 64 s on 16 vCPUs (AMD EPYC).", "rev-vdW-DF2 single point on a slab in our DFT code, with a search for lower electronic states, 3 runs (128 to 142 atoms): 55 to 7,715 s each on 16 vCPUs (AMD EPYC, Intel Xeon).", "r²SCAN+rVV10 single point on a slab in our DFT code, with a search for lower electronic states, 2 runs (128 to 142 atoms): 196 to 705 s each on 16 vCPUs (AMD EPYC, Intel Xeon).", "optB88-vdW single point on a slab in our DFT code, with a search for lower electronic states, 2 runs (128 to 142 atoms): 63 to 220 s each on 16 vCPUs (AMD EPYC, Intel Xeon).", "RPBE single point on a slab in our DFT code, with a search for lower electronic states, 2 runs (128 to 142 atoms): 44 to 70 s each on 16 vCPUs (AMD EPYC, Intel Xeon).", "searches for saddles and their ends with a learned potential, and not DFT (142 atoms): 48 s on one shared H100.", "rev-vdW-DF2 force constants of an adsorbate by finite differences in our DFT code, 3 runs (142 atoms): 961 to 2,710 s each on 16 vCPUs (AMD EPYC, Intel Xeon)."]}